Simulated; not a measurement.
{"formula": "Ta2CS2", "space_group": "P-3m1", "property": "orbital make-up of the electronic states", "method": {"name": "r²SCAN+rVV10, with Löwdin's projections of the states", "program": "our DFT code", "known_error": "In our tests on 61 crystals, our DFT code and VASP agreed within 0.05 eV on a centre and 1 point on a share nine times in ten, but another choice of orbitals often changes a share by 10 to 60% of itself, and typically moves a centre by 0.1 eV, or by 0.3 for an early metal's d and 0.7 for a metal's p."}, "notes": ["Our DFT code projects the states on free atoms' orbitals, made orthogonal by Löwdin's method, and our own script averages over energy, so counts and shares are approximate.", "A shell's centre is the mean energy of the middle 80% of its filled states, over all its element's atoms, and its marks are the means around their 10% and 90% points. Its count includes its share of the bonds, so a formally empty shell has one too.", "Energies are from the Fermi level, and states are counted down to −17 eV. A shell may have gaps between its marks, so its centre is a mean and needn't be a level. Weight in a distant band can pull a mark far out, and the centre too.", "Densities of states are of both spins, and are converged to about 5%, except beside narrow peaks and in dips. Those at the Fermi level are averaged over about 0.1 eV, so beside a steep edge they take in its tail.", "The rest of the states lies in shells that aren't named, such as most elements' outer s, or in no orbital, as between the atoms. Most metals' empty p shells aren't projected on, so their neighbours' counts and shares take in part of that weight.", "These states are calculated without spin–orbit coupling, which would split Ta 5d."], "values": {"filled_shells": {"Ta 5d": {"electrons_per_atom": 3.8, "centre_eV": null, "lower_mark_eV": null, "upper_mark_eV": -1.2}, "C 2p": {"electrons_per_atom": 3.4, "centre_eV": -5.1, "lower_mark_eV": -7.0, "upper_mark_eV": -2.4}, "S 3p": {"electrons_per_atom": 4.4, "centre_eV": -3.68, "lower_mark_eV": -5.9, "upper_mark_eV": -1.7}}, "states_at_the_fermi_level_per_eV_per_atom": 0.26, "mean_states_per_eV_per_atom_in_ranges_from_the_fermi_level": {"−1.5 to 0 eV": 0.24, "−0.3 to 0 eV": 0.18, "0 to 0.3 eV": 0.28, "0 to 1.5 eV": 0.25}, "shares_at_the_fermi_level_percent": {"Ta 5d": 56, "S 3p": 33, "C 2p": 9, "the rest": 3}, "states_at_the_fermi_level_per_eV_per_atom_of_its_element": {"Ta 5d": 0.36, "C 2p": 0.11, "S 3p": 0.21}}, "structure": {"cell": {"a": 3.275, "c": 8.623}, "sites": [["Ta", "2d", "1/3", "2/3", 0.1369], ["C", "1a", 0, 0, 0], ["S", "2d", "1/3", "2/3", 0.6769]], "relaxed_in": "r²SCAN+rVV10", "starting_structure": "a calculated one from the Materials Project"}, "ground_state": {"method": "r²SCAN+rVV10", "program": "our DFT code", "energy_above_hull_meV_per_atom": 14, "magnetic_order": "none"}, "notes_on_the_results": {"notes": ["Part of Ta 5d lies far down, among the s bands, which pull its lower mark down to −10.8 eV, and can pull its centre too, which comes out at −4.58 eV, so neither is given as a value.", "Within 1.5 eV of the Fermi level the density of states, per eV and atom and averaged over about 0.1 eV, is highest (0.30) at −0.60 eV. Within 1.5 eV of the Fermi level it is lowest (0.15) at −0.25 eV.", "The remaining notes are on the crystal's structure and ground state.", "The crystal lies 14 meV per atom above another structure of this formula, one from our own calculations in space group P3m1."]}, "run_times": {"this_property": ["Our DFT code, r²SCAN+rVV10 single point with density of states (5 atoms, 576 k-points, 4,232-point k-mesh for the density of states): 8 s on 16 vCPUs (AMD EPYC)."]}}